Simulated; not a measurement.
{"formula": "AuTeI", "space_group": "P2_1/c", "property": "relaxed structure and ground state", "method": {"name": "HSEsol", "program": "dft", "in_general": "The crystal is relaxed with density functional theory in a plane-wave PAW code, using HSEsol, a hybrid of PBEsol with a quarter of exact exchange at short range, with spin. DFT starts from a learned potential's guess (PET-MAD or PET-OMat) where that lies near the starting structure, and from the starting structure too where the guess goes far. A few collinear magnetic orders are tried wherever a moment survives, and the relaxation keeps the starting symmetry unless such an order lowers it. All this is at 0 K, for perfectly ordered crystals, without zero-point energy, spin–orbit coupling, a Hubbard U or long-range dispersion forces. Here r²SCAN relaxes each crystal first and searches its magnetic orders. HSEsol then relaxes it again on a coarser k-mesh, and its energy is corrected to the usual mesh by the change that r²SCAN shows between the two. In HSE06, where we tested it, that leaves an error of about 2 meV per atom in an insulator, and up to 20 in a metal. Where both functionals give a crystal no moments and a gap of over 0.15 eV, and r²SCAN shows that the coarser mesh displaces its structure, that is corrected in the same way.", "caveats": ["Spin–orbit coupling, which is left out, may narrow this gap. In our tests on 207 iodides, pooled over methods from PBE and r²SCAN to hybrids and G₀W₀, it took 0.2 eV off the gap in the median, and up to 0.5.", "HSEsol keeps HSE06's screening length, which HSE06's authors chose partly by its agreement with 13 solids' measured band gaps, and this crystal may have been among them."]}, "values": {"volume_Å3_per_atom": 33.27, "density_g_per_cm3": 7.51, "formation_energy_eV_per_atom": -0.144, "band_gap_eV": 1.52, "least_direct_gap_eV": 1.55, "magnetic_order": "none"}, "structure": {"cell": {"a": 7.463, "b": 7.732, "c": 7.231, "beta": 106.89}, "sites": [["Au", "4e", 0.0391, 0.1367, 0.2648], ["Te", "4e", 0.1606, 0.634, 0.99], ["I", "4e", 0.3174, 0.0706, 0.1123]], "relaxed_in": "HSEsol", "starting_structure": "a measured one from the Crystallography Open Database", "before_relaxation": {"space_group": "P2_1/c", "cell": {"a": 7.313, "b": 7.624, "c": 7.255, "beta": 106.26}, "sites": [["Au", "4e", 0.0346, 0.1395, 0.263], ["Te", "4e", 0.172, 0.6301, 0.991], ["I", "4e", 0.3242, 0.0857, 0.1108]]}}, "measured": ["Measured at an unlisted temperature: a = 7.313 Å, b = 7.624 Å, c = 7.255 Å and β = 106.26° (Fenner and Mootz, Journal of Solid State Chemistry, 1978; COD 1510182). The relaxed volume is 2.8% larger. In the measured cell, the relaxed fractional coordinates put every atom within 0.13 Å of its measured place."], "notes_on_the_results": {"notes": ["Relaxed AuTeI: space group P2_1/c, 12 atoms in the primitive cell, 33.27 Å³ per atom, 7.51 g/cm³", "Neighbours: Au has 3 Te (1 at 2.63, 1 at 2.65 and 1 at 2.68 Å) and 3 I (1 at 2.67, 1 at 3.57 and 1 at 3.59 Å) [AuTe₃I square, angles 75 to 101°]. Te has 3 Au (1 at 2.63, 1 at 2.65 and 1 at 2.68 Å) and 1 Te at 3.20 Å. I has 3 Au (1 at 2.67, 1 at 3.57 and 1 at 3.59 Å). The shortest Au–Au distance is 3.91 Å.", "The strongest bonds, judged by their lengths, form layers, and the shortest contact between those is I–I at 3.72 Å.", "DFT ends in this structure both from the starting structure and from a learned potential's guess. Those two relaxations were in r²SCAN, from whose result HSEsol went on.", "Formation energy: −0.144 eV per atom, from fcc Au (space group Fm-3m), trigonal Te (space group P3_121) and solid I₂ (space group Cmce).", "Magnetism: no moments.", "r²SCAN had relaxed the crystal to 35.15 Å³ per atom.", "Band gap (HSEsol): 1.52 eV, indirect, from a point near k = (0.06, 0.31, −0.19) to a point near k = (0, 0.4, 0). At their nearest, the two edges' k-points lie 0.18 Å⁻¹ apart. The least direct gap is 1.55 eV, at a point near k = (0.01, 0.39, 0.09). Spin–orbit coupling, which is left out, may narrow this gap. In our tests on 207 iodides, pooled over methods from PBE and r²SCAN to hybrids and G₀W₀, it took 0.2 eV off the gap in the median, and up to 0.5. On this structure r²SCAN's gap is 1.20 eV, and its least direct gap is 1.24 eV. Here k is in the reciprocal axes of the conventional cell."]}, "run_times": {"this_calculation": ["r²SCAN single point, 3 runs (12 atoms): from 13 s (12 k-points) to 15 s (30 k-points, spin-polarised) on 4 vCPUs, summing to 43 s.", "r²SCAN single point (12 atoms, 128 k-points): 22 s on 16 vCPUs (AMD EPYC).", "r²SCAN relaxation, 2 runs (12 atoms): 23 s (3×3×3 k-mesh, 9 steps) and 24 s (96 k-points, 5 steps) on 16 vCPUs (AMD EPYC).", "r²SCAN relaxation, 2 runs (12 atoms, 16 k-points, 6 steps): 13 to 21 s each on 4 vCPUs (AMD EPYC).", "HSEsol relaxation (12 atoms, 12 k-points, 8 steps): 22 min on 16 vCPUs (Intel Xeon).", "r²SCAN single point with band energies, 2 runs (12 atoms, 24 k-points): 10 s (bands at 71 k-points) and 14 s (bands at 85 k-points) on 16 vCPUs (AMD EPYC).", "r²SCAN single point with band energies (12 atoms, 24 k-points, bands at 34 k-points): 25 s on 4 vCPUs (Intel Xeon).", "HSEsol single point with band energies (12 atoms, 40 k-points, bands at 6 k-points): 2.0 min on 32 vCPUs (Intel Xeon).", "Together these used 7.4 vCPU-hours."]}}